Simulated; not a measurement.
{"formula": "Mg4PdZn", "space_group": "I422", "property": "orbital make-up of the electronic states", "method": {"name": "r²SCAN, with Löwdin's projections of the states", "program": "our DFT code", "known_error": "In our tests on 61 crystals, our DFT code and VASP agreed within 0.05 eV on a centre and 1 point on a share nine times in ten, but another choice of orbitals often changes a share by 10 to 60% of itself, and typically moves a centre by 0.1 eV, or by 0.3 for an early metal's d and 0.7 for a metal's p."}, "notes": ["Our DFT code projects the states on free atoms' orbitals, made orthogonal by Löwdin's method, and our own script averages over energy, so counts and shares are approximate.", "A shell's centre is the mean energy of the middle 80% of its filled states, over all its element's atoms, and its marks are the means around their 10% and 90% points. Its count includes its share of the bonds, so a formally empty shell has one too.", "In our tests against measurement (in arXiv:1505.05245 and arXiv:2007.11150), r²SCAN put the d states of Zn and Cd 1.6 to 3.2 eV too high.", "Energies are from the Fermi level, and states are counted down to −12 eV, or −17 for Zn 3d. A shell may have gaps between its marks, so its centre is a mean and needn't be a level. Weight in a distant band can pull a mark far out, and the centre too.", "Densities of states are of both spins, and are converged to about 5%, except beside narrow peaks and in dips. Those at the Fermi level are averaged over about 0.1 eV, so beside a steep edge they take in its tail."], "caution": "Some of these results are doubtful; see the notes after them.", "structure": {"cell": {"a": 6.538, "c": 5.304}, "sites": [["Mg", "8j", 0.1668, 0.6668, 0.25], ["Pd", "2a", 0, 0, 0], ["Zn", "2b", 0, 0, 0.5]], "relaxed_in": "r²SCAN", "starting_structure": "a calculated one from the Alexandria database"}, "values": {"filled_shells": {"Pd 4d": {"electrons_per_atom": 9.7, "centre_eV": -3.45, "lower_mark_eV": -4.2, "upper_mark_eV": -2.5}, "Zn 3d": {"electrons_per_atom": 10.0, "centre_eV": -7.65, "lower_mark_eV": -7.7, "upper_mark_eV": -7.6}}, "states_at_the_fermi_level_per_eV_per_atom": 0.37, "mean_states_per_eV_per_atom_in_ranges_from_the_fermi_level": {"−1.5 to 0 eV": 0.35, "−0.3 to 0 eV": 0.37, "0 to 0.3 eV": 0.32, "0 to 1.5 eV": 0.33}, "shares_at_the_fermi_level_percent": {"Pd 4d": 5, "the rest": 94}, "states_at_the_fermi_level_per_eV_per_atom_of_its_element": {"Pd 4d": 0.12, "Zn 3d": 0.005}}, "ground_state": {"method": "r²SCAN", "program": "our DFT code", "energy_above_hull_meV_per_atom": 0, "magnetic_order": "none"}, "notes_on_the_results": {"notes": ["Within 1.5 eV of the Fermi level the density of states, per eV and atom and averaged over about 0.1 eV, is highest (0.42) at −0.60 eV. Within 1.5 eV of the Fermi level it is lowest (0.28) at +0.35 eV.", "The rest of the states lies in shells that aren't named, such as most elements' outer s, or in no orbital, as between the atoms. At the Fermi level it is so large that the named shells are a poor description. Most metals' empty p shells aren't projected on, so their neighbours' counts and shares take in part of that weight."]}, "run_times": {"this_property": ["Our DFT code, r²SCAN single point with density of states (6 atoms, 9×9×9 k-mesh, 16×16×16 k-mesh for the density of states): 20 s on 16 vCPUs (AMD EPYC)."]}}